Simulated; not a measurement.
{"formula": "Ba3Au3In", "space_group": "C2/m", "property": "plasma frequency and Fermi velocity", "method": {"name": "r²SCAN", "program": "The DFT code and BoltzTraP2 26.3.1", "known_error": "In our tests on 28 metals, its plasma frequencies missed the measured ones by 13% in the median and were mostly too high, most of all in the magnets Fe and FeSn, at 1.7 and 2.6 times the measured."}, "notes": ["BoltzTraP2 interpolated the bands from 1009 irreducible k-points. The sums over the Fermi surface are at 300 K, without spin–orbit coupling. The plasma frequency is Drude's, unscreened. All electrons are taken to have one mean free path λ, which isn't calculated. Correlations that make electrons heavier are left out."], "caution": "The crystal's structure or ground state is in some doubt; see the notes after the results.", "structure": {"cell": {"a": 12.742, "b": 4.588, "c": 16.439, "beta": 108.84}, "sites": [["Ba", "4i", 0.0174, 0, 0.379], ["Ba", "4i", 0.104, 0, 0.9249], ["Ba", "4i", 0.2317, 0, 0.2341], ["Au", "4i", 0.376, 0, 0.4613], ["Au", "4i", 0.3904, 0, 0.9215], ["Au", "4i", 0.4832, 0, 0.7735], ["In", "4i", 0.2543, 0, 0.5833]], "relaxed_in": "r²SCAN", "starting_structure": "a calculated one from the Alexandria database"}, "values": {"plasma_frequency_eV": 2.43, "rms_fermi_velocity_1e5_m_per_s": 3.58, "resistivity_times_mean_free_path_1e-16_ohm_m2": 31.8, "lowest_plasma_frequency_eV": 1.93, "highest_plasma_frequency_eV": 2.66, "resistivity_times_mean_free_path_along_best_axis_1e-16_ohm_m2": 25.8, "resistivity_times_mean_free_path_along_worst_axis_1e-16_ohm_m2": 47.5}, "ground_state": {"method": "r²SCAN", "program": "dft", "energy_above_hull_meV_per_atom": 37, "magnetic_order": "none"}, "notes_on_the_results": {"notes": ["The plasma frequency is 2.66 eV along b, 2.62 at 19° from the normal to the ab plane and 1.93 at 19° from a, with a root mean square of 2.43. On their own k-mesh, these sums have 0.57 states per eV and atom at the Fermi level.", "The resistivity times λ is 25.8 × 10⁻¹⁶ Ω m² along b, 29.1 at 2° from [101] and 47.5 at 17° from [10−1], with a harmonic mean of 31.8.", "The remaining notes are on the crystal's structure and ground state.", "Another structure of this formula, one built by analogy with a form of Ca₃Au₃In, in space group Pnma, lies 18 meV per atom below the crystal."]}, "run_times": {"this_property": ["r²SCAN single point with band energies, 7 runs (14 atoms, 108 k-points): from 28 s (bands at 58 k-points) to 5.9 min (bands at 1,009 k-points) on 16 vCPUs (Intel Xeon), summing to 12 min.", "BoltzTraP2, band interpolation and Boltzmann transport, 4 runs (14 atoms, 8 bands): from 2 s (58 irreducible k-points) to 4 s (1,009 irreducible k-points) on 4 vCPUs (Intel Xeon), summing to 12 s.", "Together these used 3.2 vCPU-hours."]}}